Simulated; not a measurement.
{"formula": "InAl3As4", "space_group": "P-43m", "property": "a dopant's or impurity's charge states, levels and formation energy", "of": {"defect": "B on In's site"}, "series": ["Guests on In's site in InAl3As4 (P-43m)", "B on In's site in different crystals"], "results": {"r²SCAN": {"method": {"name": "r²SCAN supercell at one k-point, searched from several starting structures in PBEsol, corrected for its size, and set against HSE06's band edges, with the energies of the states that are stable or nearly so from a larger supercell of 96 atoms", "program": "VASP 6.6.1 for the supercells and the alignment of the band edges, and our DFT code for the host's permittivities, gap in HSE06 and competing phases, with our own scripts for the search, the relaxations and the size correction", "known_error": "As it's run here, against 16 measured levels of s and p elements on a site (12 in Si or Ge), this method was 0.09 eV off on average, or 7% of the gap (34% at worst), where guessing mid-gap is 31% off. That passed our mark. It gave no value for 2 more. The tests of the method as it's run here weren't blind: the calculation, and our rules for which values count, were refined after results on those cases had been seen, though nothing was fitted to them. Formation energies were checked only for 8 interstitial 3d metals in Si, and were 0.43 eV (16%) from measured ones on average, and mostly too low.", "formation_energies": "They are VASP's, all lowered by 0.01 eV, which is our DFT code's difference from it on single points at a charge of 0, each with its own elements. That is because VASP's PAW files here are lighter."}, "values": {"host_band_gap_in_HSE06_eV": 2.15, "stable_charges": [0], "transition_levels": [], "formation_energy_with_fermi_level_at_valence_band_top_eV": {"0": 1.23}, "formation_energy_with_fermi_level_in_mid_gap_eV": 1.23, "growth_for_these_energies": {"favours_the_defect": "most", "chemical_potentials_from_elements_at_0_K_eV": {"B": -0.24, "In": -0.78}, "in_equilibrium_with": ["the phases into which the crystal would decompose, in its place", "elemental As", "solid B₆As from the Materials Project", "solid InAs from the Materials Project"]}}, "bader_charges": {"method": "Bader's partition of r²SCAN's density in our DFT code, on VASP's structures and spins, in units of e. They are usually much smaller than formal charges.", "by_the_cell's_charge": {"0": {"guest": 0.26, "atom_that_it_replaces": 0.83, "nearest_neighbours": [{"element": "As", "count": 4, "mean_charge": -1.56, "in_the_perfect_crystal": -1.78}]}}}, "second_code": {"method": "Our DFT code repeated the stable states in r²SCAN as single points on VASP's structures and spins, with its own PAW files and its own energies of the elements. It then searched each for a lower electronic state, with the spin free and the atoms held. The structures, the band edges, any change in a larger supercell and any hydrogen-like estimate are taken from the first calculation, so those aren't checked.", "formation_energy_from_the_elements_in_mid_gap": {"VASP_eV": 1.78, "dft_eV": 1.77, "difference_as_percent": -0.4}, "search_by_charge": {"0": "It found no state more than 0.05 eV lower."}}}, "HSE06": {"method": {"name": "HSE06 supercell at one k-point, with the atoms relaxed from where r²SCAN left them after a search in PBEsol, and corrected for its size, with r²SCAN's changes of energy in a larger supercell of 96 atoms", "program": "Our DFT code, after the semilocal runs in VASP 6.6.1, with our own scripts for the search, the relaxations and the size correction", "known_error": "As it's run here, against 18 measured levels of s and p elements on a site (13 in Si or Ge), this method was 0.08 eV off on average, or 9% of the gap (36% at worst), and mostly too high, where guessing mid-gap is 32% off. That passed our mark. The tests of the method as it's run here weren't blind: the calculation, and our rules for which values count, were refined after results on those cases had been seen, though nothing was fitted to them."}, "values": {"host_band_gap_eV": 2.15, "stable_charges": [0], "transition_levels": []}}, "DD-RSH-CAM": {"method": {"name": "DD-RSH-CAM supercell at one k-point, with the atoms relaxed from where r²SCAN left them after a search in PBEsol, and corrected for its size, with r²SCAN's changes of energy in a larger supercell of 96 atoms", "program": "Our DFT code, after the semilocal runs in VASP 6.6.1, with our own scripts for the search, the relaxations and the size correction", "known_error": "As it's run here, against 16 measured levels of s and p elements on a site (13 in Si or Ge), this method was 0.10 eV off on average, or 10% of the gap (42% at worst), and mostly too high, where guessing mid-gap is 31% off. That passed our mark. It gave no value for 2 more. The tests of the method as it's run here weren't blind: the calculation, and our rules for which values count, were refined after results on those cases had been seen, though nothing was fitted to them."}, "values": {"host_band_gap_eV": 2.26, "stable_charges": [0], "transition_levels": []}}}, "agreement": "The functionals r²SCAN, HSE06 and DD-RSH-CAM agree that this defect stays neutral, with no donor or acceptor level. These results aren't independent: the hybrids start from r²SCAN's structures and spins, or from each other's, and try no other charge, and r²SCAN takes HSE06's band edges.", "formation_energy_from_the_elements_in_mid_gap": {"about": "The guest comes from its element at 0 K, and any atom that it replaces returns to its own, so no compound limits their chemical potentials. The Fermi level is in the middle of HSE06's gap, and each method has its own lowest charge there. The elements have r²SCAN's structures and magnetic orders in each method, but for weak moments and moves worth under 0.05 eV, and any change that r²SCAN found in a larger supercell is added in each. Unless it's noted otherwise, the r²SCAN and rev-vdW-DF2 values are VASP's, shifted by our DFT code's difference from it on single points in r²SCAN. The HSE06 value comes from the same code and supercells as its levels, with no dispersion forces. The rev-vdW-DF2 value comes from single points in VASP on r²SCAN's structures and spins, at each charge within 0.5 eV of the lowest in r²SCAN. HSE06's and rev-vdW-DF2's formation energies haven't been checked against measurements.", "r²SCAN": {"program": "VASP, shifted towards our DFT code", "charge": 0, "energy_eV": 1.77}, "HSE06": {"program": "our DFT code", "charge": 0, "energy_eV": 1.68, "by_charge_with_fermi_level_at_valence_band_top_eV": {"0": 1.68}}, "rev-vdW-DF2": {"program": "VASP, shifted towards our DFT code", "charge": 0, "energy_eV": 1.15}, "agreement": {"on_the_sign": "they agree", "spread_eV": 0.62, "spread_as_percent_of_the_mean_size": 40}}, "explaining_quantities": {"about": "These are for the first supercell, and the charges that came out stable, except those whose energy is only an estimate. Each functional relaxes from the last one's structure, and stops once it's predicted to gain under 8 meV more (16 in r²SCAN, after its first step), so distances may be a few hundredths of an Å off its own minimum, or still the last one's. One k-point can split bonds that should be equal, by as much as 6% for a soft centre in a narrow gap, and so a splitting of that size doesn't show a real distortion. A guest's move off its site may be false too. Orbitals are Kohn–Sham ones at the supercell's one k-point, which misses the band edges, and count from that functional's own valence-band top with no correction for the cell's charge, so they aren't transition levels. The nearest atoms needn't all be bonded.", "host_band_edges_on_r²SCAN's_structure_with_the_mean_potentials_aligned": {"r²SCAN": {"valence_band_top_eV": 0.0, "conduction_band_bottom_eV": 1.87}, "HSE06": {"valence_band_top_eV": -0.21, "conduction_band_bottom_eV": 1.94}}, "host_static_permittivity_in_r²SCAN_principal_values": [11.2, 11.2, 11.2], "r²SCAN": {"moments_and_shares": "within VASP's atomic spheres", "nearest_atoms_of_the_replaced_atom_Å": {"As": [2.61, 2.61, 2.61, 2.61]}, "by_charge": {"0": {"nearest_atoms_Å": {"As": [2.17, 2.17, 2.17, 2.18]}, "guest_off_its_site_Å": 0.02, "largest_move_of_a_host_atom_Å": 0.44, "the_cell's_moment_μB": 0, "highest_filled_orbital": {"eV": -0.38, "percent_on_the_guest": 0}, "lowest_empty_orbital": {"eV": 2.19, "percent_on_the_guest": 8}}}}, "HSE06": {"moments_and_shares": "Hirshfeld's and Voronoi's, in our DFT code", "nearest_atoms_of_the_replaced_atom_Å": {"As": [2.61, 2.61, 2.61, 2.61]}, "by_charge": {"0": {"nearest_atoms_Å": {"As": [2.17, 2.17, 2.17, 2.18]}, "guest_off_its_site_Å": 0.02, "largest_move_of_a_host_atom_Å": 0.44, "the_cell's_moment_μB": 0, "highest_filled_orbital": {"eV": -0.42, "percent_on_the_guest": 0}, "lowest_empty_orbital": {"eV": 2.5, "percent_on_the_guest": 3}}}}, "DD-RSH-CAM": {"moments_and_shares": "Hirshfeld's and Voronoi's, in our DFT code", "nearest_atoms_of_the_replaced_atom_Å": {"As": [2.61, 2.61, 2.61, 2.61]}, "by_charge": {"0": {"no_atom_moved_in_this_functional": true, "nearest_atoms_Å": {"As": [2.17, 2.17, 2.17, 2.18]}, "guest_off_its_site_Å": 0.02, "largest_move_of_a_host_atom_Å": 0.44, "the_cell's_moment_μB": 0, "highest_filled_orbital": {"eV": -0.42, "percent_on_the_guest": 0}, "lowest_empty_orbital": {"eV": 2.59, "percent_on_the_guest": 3}}}}}, "structure": {"host": {"relaxed_in": "r²SCAN", "relaxed_by": "our DFT code", "cell": {"a": 5.781}, "sites": [["In", "1a", 0, 0, 0], ["Al", "3c", 0, 0.5, 0.5], ["As", "4e", 0.2605, 0.2605, 0.2605]], "starting_structure": "an ordered model of a disordered alloy, made by putting other elements into a structure from the Materials Project or the Crystallography Open Database and relaxing it with the learned potential PET-OMat"}, "defect_in_r²SCAN": {"supercell_vectors_Å": [[-5.781, -5.781, 5.781], [-5.781, 5.781, 5.781], [-5.781, 0.0, -11.561]], "the_16_nearest_atoms_from_the_guest_by_charge_Å": {"0": [["As", -1.25, 1.26, -1.25], ["As", -1.26, -1.25, 1.25], ["As", 1.26, 1.26, 1.25], ["As", 1.27, -1.25, -1.26], ["Al", 0.02, -2.8, 2.8], ["Al", -0.02, -2.8, -2.8], ["Al", -0.03, 2.8, 2.81], ["Al", 0.04, 2.8, -2.82], ["Al", -2.81, -0.02, -2.8], ["Al", 2.82, -0.03, 2.8], ["Al", -2.81, 2.8, 0.04], ["Al", -2.81, -2.81, -0.03], ["Al", 2.81, 2.8, -0.04], ["Al", 2.81, -2.81, 0.02], ["Al", -2.81, 0.03, 2.83], ["Al", 2.81, 0.03, -2.83]]}}}, "notes": {"on all the methods": ["Charges from +2 to −2 were calculated, in a supercell of 48 atoms whose images lie 10.0 Å apart. There, at one mean-value k-point, away from Γ, VASP relaxed 21 defect structures with PBEsol, and then, with r²SCAN, the best at each charge that the defect held. A relaxation stops, often at its first step in the second functional, once it is predicted to gain under 4 meV more in the first or 8 meV in the second (16 after its first step), and that gain is counted. One that runs out of steps may have up to 50 meV left. The size correction (after Kumagai and Oba) uses a static permittivity of 11.2. Of the structures in PBEsol, 4 began from random distortions, at a charge of 0. Where PBEsol left other forms near the best there, the lowest few were relaxed in r²SCAN too. Last, one in PBEsol began from the best structure of a nearby charge. That stage found no clearly lower state that is counted.", "An electron that might trap itself beside it wasn't sought.", "Only the nearest neighbours are listed, so longer bonds may be left out.", "Every value leaves out spin–orbit coupling, which in r²SCAN narrows the host's gap by 0.10 eV (5%).", "The host was relaxed with its symmetry kept. On a coarser k-mesh that both codes took, VASP's gap with the supercell's PAW files differs from our DFT code's in HSE06 by +0.001 eV (+0.0%), and in DD-RSH-CAM by +0.015 eV (+0.7%).", "DD-RSH-CAM's share of exact exchange comes from the electronic permittivity in r²SCAN, and wasn't made self-consistent. Fitted to the screening in the random-phase approximation on r²SCAN's bands, its inverse range is 1.19 Å⁻¹.", "The search can still miss a lower structure. In 91 settled defects of a random sample, twelve further random starting structures at each charge that they held lowered the least energy at some Fermi level by over 0.1 eV in 11, in r²SCAN's first supercell. The median of those falls was 0.4 eV (17% of the gap), and the largest 1.9 eV. Counting unstable charges too, 27 of 424 states fell by over 0.1 eV. This record's values include no such further random structures.", "To scale any error here, 0.1 eV is 4.6% of this crystal's gap in HSE06. The tests and other runs of ours that the methods' notes cite mostly used earlier builds of the programs."], "on r²SCAN": ["Aligned by the mean electrostatic potential, HSE06's valence-band top lies 0.21 eV below r²SCAN's, and its conduction-band bottom 0.07 eV above r²SCAN's, whose gap is 1.87 eV with the supercell's settings. Unless it is said below, a deep level stays put while those edges move, so its depth changes by that edge's shift.", "With r²SCAN, VASP also relaxed the states that are stable or nearly so in a larger supercell, of 96 atoms whose images lie 14.2 Å apart, and corrected them likewise. That changed their energies by +0.06 eV at 0. The results include those changes, while the structures are the first cell's. Any other charge takes the change of the nearest one that was repeated. Counting from the valence-band top, the first cell alone gave no level in the gap.", "The defect is neutral at every Fermi level, with no level in the gap.", "At a charge of 0, it has 4 As at 2.17 Å, where In had 4 As at 2.61 Å.", "These energies put the crystal 11 meV per atom above its competing phases of other formulas, which is within the functional's error, so it is taken as level with them, which narrows the chemical potentials' range or fixes them.", "With the Fermi level at the valence-band top, the formation energy is 2.45 eV at a charge of +2 and 6.70 eV at −2. By these runs those charges are never stable, and in a larger cell the defect may not keep them.", "The chemical potentials rest on energies at 0 K in r²SCAN, by our DFT code, of the elements, the host and any competing phases, each relaxed within its symmetry and searched for lower magnetic states in small cells. Those phases were picked from lists of known and predicted crystals by earlier calculations and learned potentials' estimates, so one may have been missed. Unmeasured cells that seem to be only the host with a little of the guest weren't counted."], "on HSE06": ["Our DFT code then relaxed the perfect cell and three of the defect's structures in HSE06, on the same lattice. The perfect cell's atoms hardly moved. The valence-band top and the gap of 2.15 eV are HSE06's by our DFT code for the crystal's own cell, whose atoms were relaxed likewise, but on a k-mesh and with its symmetry kept. That hardly changed the gap.", "At each structure's end our DFT code searched for a lower electronic state, with the net spin free. The atoms were held in that search, so it can miss a state that is lower only once they have moved. For the states that count it found none more than 0.03 eV lower.", "With r²SCAN, VASP also relaxed the states that are stable or nearly so in a larger supercell, of 96 atoms whose images lie 14.2 Å apart, and corrected them likewise. That changed their energies by +0.06 eV at 0. HSE06 wasn't run in that cell, and its energies at those charges are given the same changes. Any other charge takes the change of the nearest one that was repeated.", "The defect is neutral at every Fermi level, with no level found in the gap. No positive state was found to be stable in the gap. No negative state was found to be stable in the gap.", "Counting from the valence-band top, the study from r²SCAN's energies, in the same gap, has no level in the gap.", "At a charge of 0, it has 4 As at 2.18 Å, where In had 4 As at 2.61 Å.", "The defect's own relaxation in HSE06 gained 0.01 eV at +2, 0.00 eV at 0 and 0.02 eV at −2."], "on DD-RSH-CAM": ["Our DFT code then relaxed the perfect cell and three of the defect's structures in DD-RSH-CAM, on the same lattice. The perfect cell's atoms hardly moved. The valence-band top and the gap of 2.26 eV are DD-RSH-CAM's by our DFT code for the crystal's own cell, whose atoms were relaxed likewise, but on a k-mesh and with its symmetry kept. That hardly changed the gap. DD-RSH-CAM's share of exact exchange falls from 100% at short range to 11% at long range, which is the inverse of the crystal's electronic permittivity, and is half way between at 0.4 Å.", "At each structure's end our DFT code searched for a lower electronic state, with the net spin free. The atoms were held in that search, so it can miss a state that is lower only once they have moved. For the states that count it found none more than 0.03 eV lower.", "With r²SCAN, VASP also relaxed the states that are stable or nearly so in a larger supercell, of 96 atoms whose images lie 14.2 Å apart, and corrected them likewise. That changed their energies by +0.06 eV at 0. DD-RSH-CAM wasn't run in that cell, and its energies at those charges are given the same changes. Any other charge takes the change of the nearest one that was repeated.", "The defect is neutral at every Fermi level, with no level found in the gap. No positive state was found to be stable in the gap. No negative state was found to be stable in the gap.", "Counting from the valence-band top, the study from r²SCAN's energies, in HSE06's gap of 2.2 eV, has no level in the gap.", "At a charge of 0, it has 4 As at 2.17 Å, where In had 4 As at 2.61 Å.", "The defect's own relaxation in DD-RSH-CAM gained 0.01 eV at +2, 0.00 eV at 0 and 0.01 eV at −2."]}, "run_times": ["HSE06 single point, with a search for lower states, in our DFT code (48 atoms): 143 s on 8 vCPUs (Intel Xeon).", "HSE06 relaxation, with a search for lower states, in our DFT code, 4 runs (48 atoms): 126 to 190 s each on 8 vCPUs (AMD EPYC, Intel Xeon).", "HSE06 band edges of the host in our DFT code, 2 runs (8 atoms): 7 to 12 s each on 16 vCPUs (AMD EPYC).", "HSE06 relaxation of the host's own cell in our DFT code (8 atoms): 13 s on 8 vCPUs (AMD EPYC).", "DD-RSH-CAM single point, with a search for lower states, in our DFT code (48 atoms): 364 s on 8 vCPUs (Intel Xeon).", "DD-RSH-CAM relaxation, with a search for lower states, in our DFT code, 4 runs (48 atoms): 176 to 255 s each on 8 vCPUs (AMD EPYC, Intel Xeon).", "DD-RSH-CAM band edges of the host in our DFT code, 2 runs (8 atoms): 8 to 15 s each on 16 vCPUs (AMD EPYC).", "DD-RSH-CAM relaxation of the host's own cell in our DFT code (8 atoms): 19 s on 8 vCPUs (AMD EPYC).", "HSE06 single point of a reference in our DFT code, 2 runs (1 to 12 atoms): 15 to 18 s each on 8 vCPUs (AMD EPYC).", "r²SCAN single point, with a search for lower states, in our DFT code, 2 runs (48 atoms): 52 to 53 s each on 8 vCPUs (Intel Xeon).", "r²SCAN single point of a reference in our DFT code, 2 runs (1 to 12 atoms): 3 s each on 8 vCPUs (AMD EPYC)."]}